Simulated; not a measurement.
{"formula": "C12H6F6N2O", "space_group": "C2/c", "property": "effective masses", "method": {"name": "r²SCAN+rVV10 without spin–orbit coupling or phonons, as the bare bands' conductivity masses, averaged over each edge's carriers at 300 K", "program": "The DFT code and BoltzTraP2 26.3.1"}, "notes": ["A carrier's mass is the harmonic mean over directions.", "The distance to the next band is the least at one k-point, among the states within 0.1 eV of the edge.", "Coordinates of k are in the reciprocal axes of the conventional cell.", "The remaining notes are on the crystal's structure and ground state.", "In a crystal of molecules, the gap in r²SCAN+rVV10 was typically 35 to 45% narrower than by G₀W₀ in our tests."], "structure": {"cell": {"a": 10.681, "b": 11.455, "c": 10.058, "beta": 113.3}, "sites": [["C", "8f", 0.0059, 0.1896, 0.0482], ["C", "8f", 0.0696, 0.4433, 0.8744], ["C", "8f", 0.0799, 0.294, 0.0246], ["C", "8f", 0.1934, 0.4891, 0.9694], ["C", "8f", 0.2047, 0.3289, 0.1273], ["C", "8f", 0.2385, 0.0699, 0.9021], ["H", "8f", 0.1413, 0.0383, 0.8257], ["H", "8f", 0.233, 0.4323, 0.441], ["H", "8f", 0.2563, 0.2789, 0.2251], ["O", "4e", 0, 0.4954, 0.25], ["N", "8f", 0.0117, 0.3493, 0.9], ["F", "8f", 0.0413, 0.1193, 0.5687], ["F", "8f", 0.085, 0.1244, 0.1607], ["F", "8f", 0.1041, 0.2224, 0.4261]], "relaxed_in": "r²SCAN+rVV10", "starting_structure": "a measured one from the Crystallography Open Database"}, "values": {"electron_mass_mₑ": 7.6, "electron_masses_by_direction_mₑ": {"at 9° from c": 3.5, "at 9° from the normal to the bc plane": 16, "along b": 20}, "electron_density_of_states_mass_mₑ": 9.8, "effective_density_of_conduction_states_at_300_K_per_cm3": 7.7e+20, "conduction_bottom_at": "near k = (0.4, 0, 0.12)", "distance_to_the_next_conduction_band_eV": 0.0, "hole_mass_mₑ": 6.7, "hole_masses_by_direction_mₑ": {"along c": 3.0, "along b": 17, "normal to the bc plane": 21}, "hole_density_of_states_mass_mₑ": 6.5, "effective_density_of_valence_states_at_300_K_per_cm3": 4.1e+20, "valence_top_at": "Γ", "distance_to_the_next_valence_band_eV": 0.09}, "ground_state": {"method": "r²SCAN+rVV10", "program": "dft", "energy_above_hull_meV_per_atom": 268, "magnetic_order": "none"}, "notes_on_the_results": {"notes": ["The remaining notes are on the crystal's structure and ground state.", "Its volume ends 6% smaller than in the measured structure from which it began. The calculation leaves out thermal and zero-point expansion."], "on_the_method": {"known_error": "We have no test on crystals of molecules or on bands as narrow as its electrons' and holes', whose masses depend strongly on the functional, and whose real carriers often hop as small polarons."}}, "run_times": {"this_property": ["r²SCAN+rVV10 single point with band energies, 7 runs (54 atoms, 18 k-points): from 5 s (bands at 1 k-point) to 2.2 min (bands at 320 k-points) on 16 vCPUs, summing to 7.1 min.", "BoltzTraP2, band interpolation and Boltzmann transport (54 atoms, 6 bands, 505 irreducible k-points): 14 s on 4 vCPUs (Intel Xeon).", "Together these used 1.9 vCPU-hours."]}}